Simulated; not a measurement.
{"formula": "TiMn2Al5", "space_group": "I4/mmm", "property": "Bader charges", "method": {"name": "r²SCAN, with Bader's analysis of the density", "program": "our DFT code", "known_error": "In our tests on over 100 crystals, our DFT code's and VASP's mean charges of an element differed by 0.01 e in the median, and by about 0.3 e at most, in perchlorates, where our DFT code's match a calculation with all the electrons."}, "notes": ["Sites are numbered by element in the order of the structure's list, and are given only where an element's atoms differ by 0.05 e or more.", "A Bader charge is not an oxidation state: in a salt it's usually smaller, and in an alloy it also counts how the atoms share the space.", "Our own script averages the atoms' charges, and gives any maximum of the density on a bond between two like atoms of a non-metal or metalloid to those atoms.", "Electrons between the atoms, as in an electride, count as an atom's unless the density has a maximum there.", "The remaining notes are on the crystal's structure and ground state.", "r²SCAN can give a metal moments that are too large, or that the real one lacks, and can choose the wrong order."], "structure": {"cell": {"a": 3.894, "c": 15.34}, "sites": [["Ti", "2a", 0, 0, 0], ["Mn", "4e", 0, 0, 0.2437], ["Al", "2b", 0, 0, 0.5], ["Al", "8g", 0, 0.5, 0.1342]], "relaxed_in": "r²SCAN", "starting_structure": "a calculated one from the Open Quantum Materials Database"}, "values": {"mean_charges_e": {"Ti": 0.89, "Mn": -0.69, "Al": 0.1}, "charges_of_unlike_sites_e": {"Al1": -0.42, "Al2": 0.23}, "mean_basin_volumes_Å3": {"Ti": 12.2, "Mn": 16.0, "Al": 14.4}}, "ground_state": {"method": "r²SCAN", "program": "our DFT code", "energy_above_hull_meV_per_atom": 0, "magnetic_order": "ferromagnetic"}, "run_times": {"this_property": ["Our DFT code, r²SCAN single point with Bader charges (8 atoms, 784 k-points, spin-polarised): 50 s on 4 vCPUs (AMD EPYC)."]}}